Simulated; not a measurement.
{"formula": "Mg5AlSn4", "space_group": "P4/mmm", "property": "orbital make-up of the electronic states", "method": {"name": "r²SCAN, with Löwdin's projections of the states", "program": "our DFT code", "known_error": "In our tests on 61 crystals, our DFT code and VASP agreed within 0.05 eV on a centre and 1 point on a share nine times in ten, but another choice of orbitals often changes a share by 10 to 60% of itself, and typically moves a centre by 0.1 eV, or by 0.3 for an early metal's d and 0.7 for a metal's p."}, "notes": ["Our DFT code projects the states on free atoms' orbitals, made orthogonal by Löwdin's method, and our own script averages over energy, so counts and shares are approximate.", "A shell's centre is the mean energy of the middle 80% of its filled states, over all its element's atoms, and its marks are the means around their 10% and 90% points. Its count includes its share of the bonds, so a formally empty shell has one too.", "Energies are from the Fermi level, and states are counted down to −17 eV. A shell may have gaps between its marks, so its centre is a mean and needn't be a level. Weight in a distant band can pull a mark far out, and the centre too.", "Densities of states are of both spins, and are converged to about 5%, except beside narrow peaks and in dips. Those at the Fermi level are averaged over about 0.1 eV, so beside a steep edge they take in its tail.", "The rest of the states lies in shells that aren't named, such as most elements' outer s, or in no orbital, as between the atoms. Most metals' empty p shells aren't projected on, so their neighbours' counts and shares take in part of that weight.", "These states are calculated without spin–orbit coupling, which would split Sn 5p.", "The remaining notes are on the crystal's structure and ground state.", "r²SCAN puts grey tin, the reference for Sn, about 0.1 eV per atom too far below white tin, the metal (against the real difference in Mehl et al., arXiv:2010.07168). So a metal's formation energy can be about 0.1 eV too high for each Sn atom, as our fit to measured intermetallics also finds, with a wide scatter. That changes its energy above the hull only where elemental Sn is a competing phase."], "caution": "The crystal's structure or ground state is in some doubt; see the notes after the results.", "values": {"filled_shells": {"Al 3p": {"electrons_per_atom": 2.8, "centre_eV": -2.84, "lower_mark_eV": -6.2, "upper_mark_eV": -0.6}, "Sn 5s": {"electrons_per_atom": 1.7, "centre_eV": -7.23, "lower_mark_eV": -10.0, "upper_mark_eV": -2.1}, "Sn 5p": {"electrons_per_atom": 3.3, "centre_eV": -3.17, "lower_mark_eV": -7.1, "upper_mark_eV": -0.7}}, "states_at_the_fermi_level_per_eV_per_atom": 0.36, "mean_states_per_eV_per_atom_in_ranges_from_the_fermi_level": {"−1.5 to 0 eV": 0.38, "−0.3 to 0 eV": 0.38, "0 to 0.3 eV": 0.35, "0 to 1.5 eV": 0.42}, "shares_at_the_fermi_level_percent": {"Sn 5p": 47, "Al 3p": 12, "Sn 5s": 9, "the rest": 32}, "states_at_the_fermi_level_per_eV_per_atom_of_its_element": {"Al 3p": 0.43, "Sn 5s": 0.077, "Sn 5p": 0.43}}, "structure": {"cell": {"a": 3.247, "c": 21.371}, "sites": [["Mg", "1a", 0, 0, 0], ["Mg", "2g", 0, 0, 0.2044], ["Mg", "2g", 0, 0, 0.4098], ["Al", "1d", 0.5, 0.5, 0.5], ["Sn", "2h", 0.5, 0.5, 0.1019], ["Sn", "2h", 0.5, 0.5, 0.3057]], "relaxed_in": "r²SCAN", "starting_structure": "a calculated one from the Alexandria database"}, "ground_state": {"method": "r²SCAN", "program": "our DFT code", "energy_above_hull_meV_per_atom": 148, "magnetic_order": "none"}, "notes_on_the_results": {"notes": ["Within 1.5 eV of the Fermi level the density of states, per eV and atom and averaged over about 0.1 eV, is highest (0.48) at +1.40 eV. Within 1.5 eV of the Fermi level it is lowest (0.34) at −0.85 eV.", "The remaining notes are on the crystal's structure and ground state.", "The crystal's relaxation moved far from the starting structure."]}, "run_times": {"this_property": ["Our DFT code, r²SCAN single point with density of states (10 atoms, 363 k-points, 1,200-point k-mesh for the density of states): 24 s on 16 vCPUs (Intel Xeon)."]}}